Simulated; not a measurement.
{"formula": "ZrTiAsP", "space_group": "P6_3mc", "property": "electric field gradients and quadrupole couplings", "method": {"name": "r²SCAN", "program": "dft", "known_error": "In our tests on 74 crystals, 83 quadrupole couplings of various elements lay typically 10% from the measured ones, and within 25% four times in five, though small ones can be far off."}, "notes": ["The gradients are for atoms at rest. Vzz is the tensor's principal value of largest size. A coupling is the size of eQVzz/h, for the isotope's tabulated quadrupole moment Q (Stone, IAEA, INDC(NDS)-0833, 2021)."], "caution": "Some of these results are doubtful; see the notes after them.", "values": {"sites": {"Zr": {"Vzz_1e21_V_per_m2": -2.39, "asymmetry": 0.0, "isotope": "91Zr", "quadrupole_coupling_size_MHz": 10.2, "highest_NQR_line_MHz": 3.06}, "Ti": {"Vzz_1e21_V_per_m2": -1.76, "asymmetry": 0.0, "isotope": "49Ti", "quadrupole_coupling_size_MHz": 10.5, "highest_NQR_line_MHz": 2.25}, "As": {"Vzz_1e21_V_per_m2": -1.22, "asymmetry": 0.0, "Vzz_axis": "along c", "isotope": "75As", "quadrupole_coupling_size_MHz": 9.21, "highest_NQR_line_MHz": 4.6}, "P": {"Vzz_1e21_V_per_m2": 0.89, "asymmetry": 0.0}}}, "structure": {"cell": {"a": 3.661, "c": 12.298}, "sites": [["Zr", "2b", "1/3", "2/3", 0], ["Ti", "2b", "1/3", "2/3", 0.2766], ["As", "2b", "1/3", "2/3", 0.6454], ["P", "2a", 0, 0, 0.3788]], "relaxed_in": "r²SCAN", "starting_structure": "a calculated one from the Open Quantum Materials Database"}, "ground_state": {"method": "r²SCAN", "program": "dft", "energy_above_hull_meV_per_atom": 13, "magnetic_order": "none"}, "notes_on_the_results": {"notes": ["By Löwdin's projections, As's p orbital along the axis of Vzz holds 1.32 electrons, and the two across it 1.28 each on average. These counts move charge from anions to cations, so they compare only between sites with like neighbours, and to about 0.03 electron. In our tests an imbalance of under 0.2 electron followed the gradient poorly.", "At Zr, Ti and P, a coarser mesh of k-points may change the gradient by up to a quarter, or by 0.04 × 10²¹ V/m² where it is small."]}, "run_times": {"this_property": ["r²SCAN single point with electric field gradients (8 atoms, 3,388 k-points): 19 s on 16 vCPUs (AMD EPYC).", "r²SCAN single point with electric field gradients (8 atoms, 1,734 k-points): 41 s on 4 vCPUs (AMD EPYC).", "r²SCAN single point (8 atoms, 784 k-points): 28 s on 4 vCPUs (AMD EPYC).", "Together these used 9.7 vCPU-minutes."]}}